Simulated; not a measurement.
{"formula": "Ba3In2Sn2", "space_group": "C2/m", "property": "electric field gradients and quadrupole couplings", "method": {"name": "r²SCAN", "program": "dft", "known_error": "In our tests on 74 crystals, 83 quadrupole couplings of various elements lay typically 10% from the measured ones, and within 25% four times in five, though small ones can be far off."}, "notes": ["The gradients are for atoms at rest. Vzz is the tensor's principal value of largest size. A coupling is the size of eQVzz/h, for the isotope's tabulated quadrupole moment Q (Stone, IAEA, INDC(NDS)-0833, 2021). A site's number counts its element's sites in the structure's order.", "Spin–orbit coupling is left out, which can move the gradients at and beside In and Sn. In our tests it moved some heavy elements' by next to nothing, and Bi's in Bi₂Se₃ by over half."], "caution": "Some of these results are doubtful; see the notes after them.", "structure": {"cell": {"a": 12.906, "b": 5.113, "c": 8.939, "beta": 113.98}, "sites": [["Ba", "2a", 0, 0, 0], ["Ba", "4i", 0.1762, 0, 0.6257], ["In", "4i", 0.3065, 0, 0.0646], ["Sn", "4i", 0.4773, 0, 0.6577]], "relaxed_in": "r²SCAN", "starting_structure": "a calculated one from the Alexandria database"}, "values": {"sites": {"Ba1": {"Vzz_1e21_V_per_m2": -3.84, "asymmetry": 0.73, "isotope": "137Ba", "quadrupole_coupling_size_MHz": 21.9, "highest_NQR_line_MHz": 11.9}, "Ba2": {"Vzz_1e21_V_per_m2": -6.4, "asymmetry": 0.57, "isotope": "137Ba", "quadrupole_coupling_size_MHz": 36.5, "highest_NQR_line_MHz": 19.2}, "In": {"Vzz_1e21_V_per_m2": -2.9, "asymmetry": 0.15, "Vzz_axis": "at 18° to its shortest bond (to Sn)", "isotope": "115In", "quadrupole_coupling_size_MHz": 54.1, "highest_NQR_line_MHz": 9.0}, "Sn": {"Vzz_1e21_V_per_m2": 16.5, "asymmetry": 0.9}}}, "ground_state": {"method": "r²SCAN", "program": "dft", "energy_above_hull_meV_per_atom": 69, "magnetic_order": "none"}, "notes_on_the_results": {"notes": ["By Löwdin's projections, In's p orbital along the axis of Vzz holds 0.72 electrons, and the two across it 0.76 each on average. These counts move charge from anions to cations, so they compare only between sites with like neighbours, and to about 0.03 electron. In our tests an imbalance of under 0.2 electron followed the gradient poorly.", "At Ba1, Ba2 and Sn, a coarser mesh of k-points may change the gradient by up to a quarter, or by 0.04 × 10²¹ V/m² where it is small.", "Where the asymmetry is near 1, Vzz's sign and axis say little.", "The remaining notes are on the crystal's structure and ground state.", "Another structure of this formula, one built by analogy with a form of Ba₃Al₂Sn₂, in space group Immm, lies 51 meV per atom below the crystal."]}, "run_times": {"this_property": ["r²SCAN single point with electric field gradients, 2 runs (7 atoms): 22 s (756 k-points) and 32 s (1,470 k-points) on 16 vCPUs (Intel Xeon).", "r²SCAN single point (7 atoms, 392 k-points): 19 s on 16 vCPUs (Intel Xeon).", "Together these used 19 vCPU-minutes."]}}